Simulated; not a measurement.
{"formula": "Lu2Sn2O7", "space_group": "Fd-3m", "property": "Raman spectrum", "method": {"name": "harmonic modes at Γ, from force constants, Born charges and Raman tensors by perturbation theory in r²SCAN, with Placzek's formula for a powder's areas at 532 nm and 300 K, off resonance", "program": "The DFT code, with our own scripts for the modes, their symmetries and their areas", "known_error": "In our tests on 40 insulators, half of 110 measured Raman lines were met within 1.4%, and nine in ten within 7%; the line of largest area was the one that is measured strongest in 8 of 10 crystals (whose spectra we took from memory), and no efficiency was set against a measured one."}, "notes": ["Strongest means of largest area. Widths aren't calculated, and a narrow line may stand taller.", "The values leave out spin–orbit coupling.", "The remaining notes are on the crystal's structure and ground state.", "The gap in r²SCAN is typically 20 to 30% too narrow, by our tests."], "structure": {"origin_choice": 2, "cell": {"a": 10.3}, "sites": [["Lu", "16c", 0, 0, 0], ["Sn", "16d", 0.5, 0.5, 0.5], ["O", "8a", 0.125, 0.125, 0.125], ["O", "48f", 0.4098, 0.125, 0.125]], "relaxed_in": "r²SCAN", "starting_structure": "a calculated one from the Materials Project"}, "values": {"lines_allowed_by_symmetry": 6, "strongest_line_cm-1": 495, "strongest_line_percent_of_area": 62, "strongest_line_efficiency_1e-9_per_cm_per_sr": 210, "total_efficiency_1e-9_per_cm_per_sr": 340, "lines": [{"frequency_cm-1": 307, "symmetry": "T2g", "area_percent_of_strongest": 36, "kinetic_energy_and_motion": "O 100%"}, {"frequency_cm-1": 355, "symmetry": "Eg", "area_percent_of_strongest": 4, "kinetic_energy_and_motion": "O 100%"}, {"frequency_cm-1": 410, "symmetry": "T2g", "area_percent_of_strongest": 16, "kinetic_energy_and_motion": "O 100%"}, {"frequency_cm-1": 495, "symmetry": "A1g", "area_percent_of_strongest": 100, "kinetic_energy_and_motion": "O 100%"}, {"frequency_cm-1": 534, "symmetry": "T2g", "area_percent_of_strongest": 3, "kinetic_energy_and_motion": "O 100%"}, {"frequency_cm-1": 764, "symmetry": "T2g", "area_percent_of_strongest": 2, "kinetic_energy_and_motion": "O 100%; stretches Sn–O"}], "optical_modes_by_where_symmetry_allows_them": {"Raman": "A1g + Eg + 4T2g", "infrared": "7T1u", "neither Raman nor infrared": "3A2u + 3Eu + 2T1g + 4T2u"}, "mean_electronic_permittivity": 4.07}, "ground_state": {"method": "r²SCAN", "program": "dft", "energy_above_hull_meV_per_atom": 0, "magnetic_order": "none"}, "notes_on_the_results": {"notes": ["A separate calculation of its harmonic spectrum, by frozen waves, found no imaginary mode at its own wavevectors."]}, "run_times": {"this_property": ["r²SCAN DFPT Γ-point phonons, permittivity and Born charges with their ground state (22 atoms, 4×4×4 k-mesh, 4×4×4 k-mesh for the field's response in a reduced basis): 8.3 min on 16 vCPUs (AMD EPYC).", "r²SCAN DFPT Raman tensors and χ⁽²⁾ with their ground state (22 atoms, 3×3×3 k-mesh, 4×4×4 k-mesh for the field's response in a reduced basis): 9.1 min on 16 vCPUs (AMD EPYC).", "Together these used 4.6 vCPU-hours."]}}